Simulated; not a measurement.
{"formula": "Y2RhPt", "space_group": "P4/mmm", "property": "relaxed structure and formation energy", "method": {"name": "r²SCAN", "program": "our DFT code", "known_error": "On alloys and other crystals with few anions or none in our tests, it missed measured formation enthalpies by 0.05 eV per atom and volumes by 1.5% on average. Its competing phases and elements may have used any of our builds. Put on one zero, their energies agreed within 0.13 meV per atom in nine of ten, but about one magnetic run in fifty ended in another state."}, "notes": ["A learned potential took the relaxation's first steps, and DFT finished it. No distortion of lower symmetry was looked for, except any that an order of spins or orbitals brings, so the crystal may be unstable against one.", "The values with spin–orbit coupling rest on a further run, with no atom moved. All the others leave it out. In our tests on six compounds, our DFT code and VASP differed by 0.01 eV per atom on average in the coupling's effect on the formation energy.", "The hull is built from a list of measured and predicted phases of these elements, in the same method. Most of those were relaxed by a learned potential and then loosely by DFT, which in a few left the potential's cell as it was.", "In our tests the cohesive energies of 22 transition metals missed by 0.4 eV per atom on average, and a compound carries its elements' errors in proportion.", "The states at the Fermi level are averaged over about 0.1 eV.", "The formation energy is relative to hcp Y (ferromagnetic in r²SCAN, unlike the real metal; the moments lower that metal by about 40 meV per Y atom), fcc Rh and fcc Pt."], "structure": {"cell": {"a": 3.44, "c": 6.939}, "sites": [["Y", "2g", 0, 0, 0.2468], ["Rh", "1c", 0.5, 0.5, 0], ["Pt", "1d", 0.5, 0.5, 0.5]], "relaxed_in": "r²SCAN", "before_relaxation": {"source": "a calculated one from the Alexandria database", "space_group": "P4/mmm", "cell": {"a": 3.461, "c": 6.979}, "sites": [["Y", "2g", 0, 0, 0.2446], ["Rh", "1c", 0.5, 0.5, 0], ["Pt", "1d", 0.5, 0.5, 0.5]]}}, "values": {"formation_energy_eV_per_atom": -1.076, "energy_above_hull_meV_per_atom": 37, "cohesive_energy_eV_per_atom": 5.92, "band_gap_eV": 0.0, "states_at_fermi_level_per_eV_per_atom": 0.53, "unenhanced_sommerfeld_coefficient_mJ_per_K2_per_mol_of_atoms": 1.25, "density_g_per_cm3": 9.62, "volume_Å3_per_atom": 20.53, "magnetic_order": "none", "formation_energy_with_spin_orbit_eV_per_atom": -1.055, "band_gap_with_spin_orbit_eV": 0.0, "states_at_fermi_level_with_spin_orbit_per_eV_per_atom": 0.53, "dimensions_of_bonding": 3, "is_polar": false, "nearest_neighbours_Å": {"Y–Rh": 2.97, "Y–Pt": 3.0}, "neighbours": {"Y": "4 Rh at 2.97 Å, 4 Pt at 3.00 Å and 6 Y (1 at 3.42, 4 at 3.44 and 1 at 3.51 Å)", "Rh": "8 Y at 2.97 Å, 4 Rh at 3.44 Å and 2 Pt at 3.47 Å", "Pt": "8 Y at 3.00 Å, 4 Pt at 3.44 Å and 2 Rh at 3.47 Å"}, "lowest_mixture_of_other_formulas": [{"formula": "YPt", "space_group": "Pnma", "share_of_atoms": 0.5, "formation_energy_eV_per_atom": -1.351, "structure_is_from": "the Materials Project"}, {"formula": "YRh", "space_group": "Pm-3m", "share_of_atoms": 0.5, "formation_energy_eV_per_atom": -0.874, "structure_is_from": "the Materials Project"}], "energy_above_that_mixture_meV_per_atom": 37}, "notes_on_the_results": {"notes": ["Another structure of this formula, one from Alexandria in space group Amm2, lies 11 meV per atom below the crystal. That structure has a formation energy of −1.087 eV per atom and 21.6 Å³ per atom, and is listed with 4 atoms in its primitive cell. On its own mesh of k-points, that structure's gap is zero in r²SCAN.", "No lower state came from starting with parallel or opposed spins. The first, coarse run had moments, which died in the relaxation."]}, "run_times": {"relaxation_and_ground_state": ["The learned potential PET-MAD, first guess at the structure, which DFT may not use (4 atoms): 13 s on 4 vCPUs (AMD EPYC).", "Our DFT code, r²SCAN single point, 12 runs: from 6 s (4 atoms, 100 k-points, spin-polarised) to 33 s (8 atoms, 250 k-points, spin-polarised, light settings) on 4 vCPUs (Intel Xeon), summing to 2.9 min.", "Our DFT code, r²SCAN relaxation, 2 runs (4 atoms, 486 k-points, spin-polarised, 5 steps): 24 to 27 s each on 4 vCPUs (Intel Xeon).", "Our DFT code, r²SCAN relaxation (4 atoms, 2,560 k-points, 6 steps): 15 s on 16 vCPUs (Intel Xeon).", "Our DFT code, r²SCAN single point with band energies (4 atoms, 512 k-points, bands at 234 k-points): 13 s on 4 vCPUs (Intel Xeon).", "Our DFT code, r²SCAN single point with density of states (4 atoms, 1,728 k-points): 19 s on 4 vCPUs (Intel Xeon).", "Our DFT code, r²SCAN+SOC single point with density of states (4 atoms, 1,728 k-points): 8 s on 16 vCPUs (AMD EPYC).", "Together these used 24 vCPU-minutes."]}}